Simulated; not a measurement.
{"formula": "Ta5Ru6Pt", "space_group": "Immm", "property": "relaxed structure and formation energy", "method": {"name": "r²SCAN", "program": "dft", "known_error": "On alloys and other crystals with few anions or none in our tests, it missed measured formation enthalpies by 0.05 eV per atom and volumes by 1.5% on average. Its competing phases and elements may have used any of our builds. Put on one zero, their energies agreed within 0.13 meV per atom in nine of ten, but about one magnetic run in fifty ended in another state."}, "notes": ["A learned potential took the relaxation's first steps, and DFT finished it. No distortion of lower symmetry was looked for, except any that an order of spins or orbitals brings, so the crystal may be unstable against one.", "The values with spin–orbit coupling rest on a further run, with no atom moved. All the others leave it out.", "The hull is built from a list of measured and predicted phases of these elements, in the same method. Most of those were relaxed by a learned potential and then loosely by DFT, which in a few left the potential's cell as it was.", "In our tests the cohesive energies of 22 transition metals missed by 0.4 eV per atom on average, and a compound carries its elements' errors in proportion.", "The states at the Fermi level are averaged over about 0.1 eV.", "A label such as Ta1 counts that element's sites, in the structure's order.", "The formation energy is relative to bcc Ta, hcp Ru and fcc Pt.", "Our list of phases has no other structure of this formula, so none was compared."], "structure": {"cell": {"a": 4.286, "b": 6.808, "c": 12.781}, "sites": [["Ta", "2a", 0, 0, 0], ["Ta", "4i", 0, 0, 0.3567], ["Ta", "4j", 0.5, 0, 0.1795], ["Ru", "4h", 0, 0.2812, 0.5], ["Ru", "8l", 0, 0.2308, 0.1697], ["Pt", "2d", 0.5, 0, 0.5]], "relaxed_in": "r²SCAN", "before_relaxation": {"source": "a calculated one from the Alexandria database", "space_group": "Immm", "cell": {"a": 4.307, "b": 6.886, "c": 12.827}, "sites": [["Ta", "2a", 0, 0, 0], ["Ta", "4i", 0, 0, 0.3569], ["Ta", "4j", 0.5, 0, 0.1801], ["Ru", "4h", 0, 0.281, 0.5], ["Ru", "8l", 0, 0.231, 0.1696], ["Pt", "2d", 0.5, 0, 0.5]]}}, "values": {"formation_energy_eV_per_atom": -0.431, "energy_above_hull_meV_per_atom": 32, "cohesive_energy_eV_per_atom": 7.37, "band_gap_eV": 0.0, "states_at_fermi_level_per_eV_per_atom": 0.47, "unenhanced_sommerfeld_coefficient_mJ_per_K2_per_mol_of_atoms": 1.1, "density_g_per_cm3": 15.2, "volume_Å3_per_atom": 15.54, "magnetic_order": "none", "formation_energy_with_spin_orbit_eV_per_atom": -0.438, "band_gap_with_spin_orbit_eV": 0.0, "states_at_fermi_level_with_spin_orbit_per_eV_per_atom": 0.46, "dimensions_of_bonding": 3, "is_polar": false, "nearest_neighbours_Å": {"Ta–Ru": 2.61, "Ta–Pt": 2.82}, "neighbours": {"Ta1": "8 Ru (4 at 2.61 and 4 at 2.68 Å) and 4 Ta at 3.14 Å", "Ta2": "8 Ru (2 at 2.65, 4 at 2.84 and 2 at 2.86 Å), 2 Pt at 2.82 Å and 4 Ta (2 at 3.12 and 2 at 3.44 Å)", "Ta3": "8 Ru (6 at 2.66 and 2 at 2.74 Å) and 6 Ta (2 at 3.12, 2 at 3.14 and 2 at 3.44 Å)", "Ru1": "6 Ta (2 at 2.61, 2 at 2.65 and 2 at 2.74 Å), 2 Pt at 2.87 Å and 5 Ru (1 at 2.98 and 4 at 3.05 Å)", "Ru2": "7 Ta at 2.66 to 2.86 Å, 1 Pt at 2.84 Å and 5 Ru (2 at 2.98, 2 at 3.05 and 1 at 3.14 Å)", "Pt": "4 Ta at 2.82 Å and 8 Ru (4 at 2.84 and 4 at 2.87 Å) [cuboctahedron]"}, "lowest_mixture_of_other_formulas": [{"formula": "Ta3Ru5", "space_group": "Pbam", "share_of_atoms": 0.5, "formation_energy_eV_per_atom": -0.401, "structure_is_by_analogy": true}, {"formula": "TaRu", "space_group": "P2/m", "share_of_atoms": 0.375, "formation_energy_eV_per_atom": -0.429, "structure_is_from": "our own calculations"}, {"formula": "TaPt2", "space_group": "Cmcm", "share_of_atoms": 0.125, "formation_energy_eV_per_atom": -0.817, "structure_is_from": "the Materials Project"}], "energy_above_that_mixture_meV_per_atom": 32}, "notes_on_the_results": {"notes": ["The relaxed crystal is itself among the listed phases, one from Alexandria.", "No lower state came from starting with parallel or opposed spins."]}, "run_times": {"relaxation_and_ground_state": ["The learned potential PET-MAD, first guess at the structure, which DFT may not use (12 atoms): 13 s on 4 vCPUs (Intel Xeon).", "r²SCAN single point, 8 runs (12 atoms): from 9 s (48 k-points, spin-polarised) to 19 s (192 k-points, spin-polarised, light settings) on 4 vCPUs, summing to 2.0 min.", "r²SCAN single point, 3 runs (spin-polarised, light settings): from 8 s (12 atoms, 192 k-points) to 20 s (24 atoms, 96 k-points) on 16 vCPUs (AMD EPYC), summing to 47 s.", "r²SCAN relaxation (12 atoms, 192 k-points, 6 steps): 20 s on 16 vCPUs (Intel Xeon).", "r²SCAN single point with band energies (12 atoms, 243 k-points, bands at 193 k-points): 9 s on 16 vCPUs (AMD EPYC).", "r²SCAN single point with density of states (12 atoms, 135 k-points, 1,080-point k-mesh for the density of states): 11 s on 16 vCPUs (AMD EPYC).", "r²SCAN+SOC single point with density of states (12 atoms, 135 k-points, 1,080-point k-mesh for the density of states): 28 s on 16 vCPUs (AMD EPYC).", "Together these used 39 vCPU-minutes."]}}